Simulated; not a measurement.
{"formula": "CaMn6AlGe5", "space_group": "Cm", "property": "plasma frequency and Fermi velocity", "method": {"name": "r²SCAN", "program": "The DFT code and BoltzTraP2 26.3.1", "known_error": "In our tests on 28 metals, its plasma frequencies missed the measured ones by 13% in the median and were mostly too high, most of all in the magnets Fe and FeSn, at 1.7 and 2.6 times the measured."}, "notes": ["BoltzTraP2 interpolated the bands from 999 irreducible k-points. The sums over the Fermi surface are at 300 K, without spin–orbit coupling. The plasma frequency is Drude's, unscreened. All electrons are taken to have one mean free path λ, which isn't calculated. Correlations that make electrons heavier are left out.", "These are the figures of the magnetic order that is given, and can change much with that order.", "The remaining notes are on the crystal's structure and ground state.", "A non-collinear magnetic order, of which none was calculated, may be lower.", "r²SCAN can give a metal moments that are too large, or that the real one lacks, and can choose the wrong order.", "r²SCAN's large moments on Mn made several metals' volumes over 5% too large in our tests."], "values": {"plasma_frequency_eV": 1.84, "rms_fermi_velocity_1e5_m_per_s": 2.31, "resistivity_times_mean_free_path_1e-16_ohm_m2": 36.0, "lowest_plasma_frequency_eV": 1.36, "highest_plasma_frequency_eV": 2.25, "resistivity_times_mean_free_path_along_best_axis_1e-16_ohm_m2": 23.4, "resistivity_times_mean_free_path_along_worst_axis_1e-16_ohm_m2": 60.6}, "structure": {"cell": {"a": 9.272, "b": 5.422, "c": 8.194, "beta": 90}, "sites": [["Ca", "2a", 0, 0, 0], ["Mn", "2a", 0.499, 0, 0.7315], ["Mn", "2a", 0.4997, 0, 0.2443], ["Mn", "4b", 0.2508, 0.249, 0.7413], ["Mn", "4b", 0.2521, 0.2501, 0.2371], ["Al", "2a", 0.0055, 0, 0.3537], ["Ge", "2a", 0.0058, 0, 0.6564], ["Ge", "2a", 0.3225, 0, 0.4846], ["Ge", "2a", 0.335, 0, 0.9918], ["Ge", "2a", 0.662, 0, 0.9933], ["Ge", "2a", 0.6735, 0, 0.4823]], "relaxed_in": "r²SCAN", "starting_structure": "a calculated one, made by putting other elements into a structure from the Materials Project or the Crystallography Open Database and relaxing it with the learned potential PET-OMat"}, "ground_state": {"method": "r²SCAN", "program": "dft", "energy_above_hull_meV_per_atom": 96, "magnetic_order": "antiferromagnetic"}, "notes_on_the_results": {"notes": ["The plasma frequency is 2.25 eV along b, 1.80 at 5° from c and 1.36 at 5° from a, with a root mean square of 1.84. On their own k-mesh, these sums have 0.38 states per eV and atom at the Fermi level.", "The resistivity times λ is 23.4 × 10⁻¹⁶ Ω m² along b, 41.4 at 7° from c and 60.6 at 7° from a, with a harmonic mean of 36.0.", "The remaining notes are on the crystal's structure and ground state.", "The crystal's relaxation began in space group P6mm with 13 atoms in the primitive cell, and didn't keep that symmetry."]}, "run_times": {"this_property": ["r²SCAN single point with band energies, 9 runs (26 atoms, 216 k-points, spin-polarised): from 2.1 min (bands at 60 k-points) to 11 min (bands at 320 k-points) on 16 vCPUs, summing to 55 min.", "BoltzTraP2, band interpolation and Boltzmann transport, 4 runs (26 atoms, 20 bands): from 3 s (60 irreducible k-points) to 7 s (999 irreducible k-points) on 4 vCPUs (Intel Xeon), summing to 17 s.", "Together these used 15 vCPU-hours."]}}